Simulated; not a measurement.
{"formula": "CuIn5S8", "space_group": "C2", "property": "refractive index and optical absorption", "method": {"name": "r²SCAN by independent particles, moved to HSE06's gap, without excitons, local fields, phonons or spin–orbit coupling", "program": "dft", "known_error": "In our tests on 54 crystals with direct gaps over 1.2 eV, it missed the refractive index measured below the gap by 3% on average, while Abbe numbers were about a quarter too high, and absorption near the edge was often only half the measured."}, "notes": ["The onsets share the error of HSE06's gap. In our tests on 80 compounds of Cu or Ag, HSE06 missed the measured gap by 0.35 eV on average, and was usually too narrow.", "The remaining notes are on the crystal's structure and ground state.", "r²SCAN puts Cu's and Ag's filled d levels too high, so such a compound's gap is typically 0.6 to 1.1 eV too narrow, and can close."], "caution": "Some of these results are doubtful; see the notes after them.", "structure": {"cell": {"a": 7.888, "b": 11.214, "c": 7.883, "beta": 90.17}, "sites": [["Cu", "2a", 0, 0, 0], ["In", "2a", 0, 0.5105, 0], ["In", "2b", 0, 0.501, 0.5], ["In", "2b", 0, 0.9907, 0.5], ["In", "4c", 0.2386, 0.7513, 0.2351], ["S", "4c", 0.0124, 0.3679, 0.2484], ["S", "4c", 0.0146, 0.8768, 0.765], ["S", "4c", 0.2346, 0.1233, 0.0143], ["S", "4c", 0.2483, 0.1335, 0.4899]], "relaxed_in": "r²SCAN", "starting_structure": "a guess, made by putting other elements into another crystal's structure, and relaxing or resizing it with learned potentials"}, "values": {"refractive_index_at_long_wavelengths": 2.45, "electronic_permittivity": 5.99, "refractive_index_at_589_nm": 2.6, "refractive_index_at_589_nm_by_polarisation": {"along b": 2.59, "at 28° from a": 2.6, "at 28° from c": 2.62}, "birefringence_at_long_wavelengths": 0.035, "birefringence_at_589_nm": 0.035, "abbe_number": null, "onset_of_direct_absorption_at_1_per_μm_eV": 1.53, "onset_above_band_gap_eV": 0.08, "onset_of_direct_absorption_at_10_per_μm_eV": 2.87, "direct_absorption_at_589_nm_per_μm": 3.2, "efficiency_of_an_ideal_solar_cell_0.5_μm_thick_by_direct_absorption_percent": 29.1}, "ground_state": {"method": "r²SCAN", "program": "dft", "energy_above_hull_meV_per_atom": 37, "magnetic_order": "none"}, "notes_on_the_results": {"notes": ["Every transition is moved up by 0.80 eV, which makes the least direct gap 1.45 eV, as in HSE06. That is also its band gap.", "The transition across r²SCAN's least direct gap, at Γ, is weak: its Kane energy 2|p|²/m is 0.58 eV, as a mean over polarisations. The first transition at that point whose mean Kane energy is 1 eV or more lies 0.08 eV higher.", "Some polarisation reaches 1 per μm at 1.47 eV, and at 1.57 eV all of them do, a spread of 0.10 eV. The first polarisation lies at 20° from a and the last along b, 90° apart.", "Up to 8 eV, the mean ε₂, smoothed by 0.1 eV, has a peak of 8.5 at 7.0 eV.", "Light of 589 nm lies above the direct gap, so the index there is the real part of a complex one, which we haven't tested and which can change fast with the wavelength. The mean index rises by 0.1346 from 656 to 486 nm, for an Abbe number of 11.9, which doesn't count, since the crystal absorbs at or near those wavelengths.", "Sunlight (AM1.5G) offers 30.8 mA/cm² above the band gap of 1.45 eV, of which a film 500 nm thick on a mirror, with no reflection at its front, absorbs 27.4. With only the radiative loss of a perfect absorber with that gap, a film's efficiency would be 29.1%. That is as uncertain as the absorption near the edge.", "The shift exceeds the gap that it corrects, so the strength of the absorption near the edge is uncertain.", "The remaining notes are on the crystal's structure and ground state.", "The crystal lies 37 meV per atom above another structure of this formula, one from the Materials Project in space group F-43m."]}, "run_times": {"this_property": ["HSE06 single point with band energies (14 atoms, 48 k-points, bands at 4 k-points): 42 s on 16 vCPUs (AMD EPYC).", "r²SCAN single point with independent-particle optics (14 atoms, 5×5×5 k-mesh, 130 bands, k·p interpolation between the k-points): 38 s on 16 vCPUs (AMD EPYC).", "r²SCAN single point with independent-particle optics (14 atoms, 5×5×5 k-mesh, 1 k-point for the optics, 22 empty bands): 20 s on 16 vCPUs (AMD EPYC).", "Together these used 27 vCPU-minutes."]}}